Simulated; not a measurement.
{"formula": "ZnS", "space_group": "P6_3mc", "property": "a U for most anions' p and metals' d shells, and the gap", "method": {"name": "ACBN0, starting from the crystal as relaxed in r²SCAN", "program": "Octopus 16.4; Quantum ESPRESSO 7.5", "run_in": "PBEsol+U by ACBN0", "as_run": ["Octopus calculated a U, less its J, for each shell below, from its own orbitals and occupations by ACBN0, self-consistently in PBEsol, without spin or spin–orbit coupling and with no atom moved."], "by_quantity": ["band gap: PBEsol with ACBN0's U's"], "in_general": "ACBN0 gives most anions' p shells and most metals' filled or filling d shells a U, from their Hartree–Fock energy, self-consistently in PBEsol without spin–orbit coupling. Its orbitals aren't orthogonalised, which can change gaps by 1 eV. A magnet starts from its ground state's order, and its orbitals' states aren't searched. On 67 crystals, four magnetic, our tests missed measured gaps by 0.5 eV on average, and by up to 2.4. Octopus calculates the U's and the bands, and Quantum ESPRESSO checks the gap with the same U's. Our own scripts read the gaps from them."}, "notes": ["Octopus calculated a U, less its J, for each shell below, from its own orbitals and occupations by ACBN0, self-consistently in PBEsol, without spin or spin–orbit coupling and with no atom moved.", "Hubbard U: Zn 3d 16.54 and S 3p 4.62 eV. No other shell gets one. A state counts towards a U by its share on that shell, so the U is smaller, often by half, where the shell's band mixes with another.", "The band edges were sought on the k-mesh, and at the ground state's own edges and nearest valleys."], "structure": {"cell": {"a": 3.806, "c": 6.245}, "sites": [["Zn", "2b", "1/3", "2/3", 0], ["S", "2b", "1/3", "2/3", 0.3743]], "relaxed_in": "r²SCAN", "starting_structure": "a measured one from the Crystallography Open Database"}, "values": {"band_gap_by_ACBN0_in_eV": 3.6, "mean_U_of_the_most_electronegative_anion's_p_shell_by_ACBN0_in_eV": 4.6}, "notes_on_the_results": {"notes": ["Band gap: those U's give 3.60 eV (Quantum ESPRESSO, which checks it, gives 3.64 eV). It is direct. In plain PBEsol, on the same structure, the gap is 2.08 eV."]}, "run_times": {"this_calculation": ["Octopus, PBEsol ACBN0 self-consistent DFT+U ground state with a second run without U (4 atoms, 4×4×4 k-mesh, 22×22×38 real-space grid): 2.9 min on 16 vCPUs (AMD EPYC)."]}}